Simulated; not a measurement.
{"formula": "Na2Rh2TiO6", "space_group": "C2/m", "property": "relaxed structure and formation energy", "method": {"name": "r²SCAN", "program": "dft", "known_error": "On oxides and halides in our tests, it missed measured formation enthalpies by 0.07 eV per atom and volumes by 1% on average. Its competing phases and elements may have used any of our builds. Put on one zero, their energies agreed within 0.13 meV per atom in nine of ten, but about one magnetic run in fifty ended in another state."}, "notes": ["A learned potential took the relaxation's first steps, and DFT finished it. No distortion of lower symmetry was looked for, except any that an order of spins or orbitals brings, so the crystal may be unstable against one.", "The hull is built from a list of measured and predicted phases of these elements, in the same method. Most of those were relaxed by a learned potential and then loosely by DFT, which in a few left the potential's cell as it was.", "In our tests the cohesive energies of 22 transition metals missed by 0.4 eV per atom on average, and a compound carries its elements' errors in proportion.", "A label such as O1 counts that element's sites, in the structure's order.", "The formation energy is relative to bcc Na, fcc Rh, ω-Ti (lower in r²SCAN than its usual form) and O₂ molecules.", "Our list of phases has no other structure of this formula, so none was compared.", "In our tests on compounds of Rh, Ir, Pd, Pt or Au with oxygen or a halogen, the gap in r²SCAN was typically 30 to 50% narrower than HSE06's, which may itself be too wide."], "structure": {"cell": {"a": 5.206, "b": 9.059, "c": 5.712, "beta": 108.92}, "sites": [["Na", "4g", 0, 0.1723, 0], ["Rh", "4h", 0, 0.3346, 0.5], ["Ti", "2c", 0, 0, 0.5], ["O", "4i", 0.2486, 0, 0.3027], ["O", "8j", 0.229, 0.1641, 0.6947]], "relaxed_in": "r²SCAN", "before_relaxation": {"source": "a calculated one from the Alexandria database", "space_group": "C2/m", "cell": {"a": 5.278, "b": 9.159, "c": 5.814, "beta": 108.89}, "sites": [["Na", "4g", 0, 0.1724, 0], ["Rh", "4h", 0, 0.3348, 0.5], ["Ti", "2c", 0, 0, 0.5], ["O", "4i", 0.2472, 0, 0.3033], ["O", "8j", 0.2289, 0.1642, 0.6933]]}}, "values": {"formation_energy_eV_per_atom": -1.867, "energy_above_hull_meV_per_atom": 28, "cohesive_energy_eV_per_atom": 5.03, "band_gap_eV": 1.66, "gap_is_direct": false, "least_direct_gap_eV": 1.81, "density_g_per_cm3": 5.16, "volume_Å3_per_atom": 11.58, "magnetic_order": "none", "dimensions_of_bonding": 3, "is_polar": false, "nearest_neighbours_Å": {"Ti–O": 1.97, "Rh–O": 2.05, "Na–O": 2.37}, "neighbours": {"Na": "6 O (2 at 2.37, 2 at 2.38 and 2 at 2.41 Å) [NaO₆ octahedron, angles 75 to 104°]", "Rh": "6 O (2 at 2.05, 2 at 2.06 and 2 at 2.07 Å) [RhO₆ octahedron, angles 82 to 97°]", "Ti": "6 O (2 at 1.97 and 4 at 2.00 Å) [TiO₆ octahedron, angles 84 to 96°]", "O1": "1 Ti at 1.97 Å, 2 Rh at 2.07 Å and 2 Na at 2.38 Å", "O2": "1 Ti at 2.00 Å, 2 Rh at 2.05 and 2.06 Å and 2 Na at 2.37 and 2.41 Å"}, "shortest_distances_of_other_pairs_Å": {"Na–Na": 2.96, "Rh–Rh": 3.0, "Rh–Ti": 3.0, "Na–Rh": 3.18, "Na–Ti": 3.25}, "lowest_mixture_of_other_formulas": [{"formula": "NaRh2O4", "space_group": "Pnma", "share_of_atoms": 0.382, "formation_energy_eV_per_atom": -1.208, "structure_is_from": "the Materials Project"}, {"formula": "Na4Ti5O12", "space_group": "P-3", "share_of_atoms": 0.382, "formation_energy_eV_per_atom": -2.984, "structure_is_from": "the Materials Project"}, {"formula": "NaRhO2", "space_group": "R-3m", "share_of_atoms": 0.218, "formation_energy_eV_per_atom": -1.351, "structure_is_from": "the Materials Project"}, {"formula": "Rh", "share_of_atoms": 0.018}], "energy_above_that_mixture_meV_per_atom": 28}, "notes_on_the_results": {"notes": ["Through its 6 O, Na shares edges with 3 Na, 4 Rh and 2 Ti, and corners with 4 Rh and 2 Ti. Through its 6 O, Rh shares edges with 4 Na, 3 Rh and 3 Ti, and corners with 4 Na. Through its 6 O, Ti shares edges with 4 Na and 6 Rh, and corners with 4 Na.", "No moments survive from a start with parallel spins.", "The band gap is indirect, from the zone-boundary point k = (0, 1, 0.5) to a point near k = (0.43, 0, −0.38). The least direct gap lies at a point near k = (0.45, 0, −0.5). Here k is in the reciprocal axes of the conventional cell."]}, "run_times": {"relaxation_and_ground_state": ["The learned potential PET-MAD, first guess at the structure, which DFT may not use (11 atoms): 16 s on 4 vCPUs (AMD EPYC).", "r²SCAN single point, 2 runs (11 atoms): 14 s (80 k-points, spin-polarised) and 21 s (294 k-points) on 4 vCPUs (Intel Xeon).", "r²SCAN relaxation (11 atoms, 80 k-points, 6 steps): 20 s on 4 vCPUs (Intel Xeon).", "r²SCAN single point with band energies (11 atoms, 80 k-points, bands at 152 k-points): 9 s on 16 vCPUs (Intel Xeon).", "r²SCAN single point with band energies, 2 runs (11 atoms, 80 k-points): 5 s (bands at 17 k-points) and 12 s (bands at 35 k-points) on 4 vCPUs (Intel Xeon).", "Together these used 8.3 vCPU-minutes."]}}